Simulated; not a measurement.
{"formula": "K2HfCl6", "space_group": "P2_1/c", "property": "Bader charges", "method": {"name": "r²SCAN+rVV10, with Bader's analysis of the density", "program": "our DFT code", "known_error": "In our tests on over 100 crystals, our DFT code's and VASP's mean charges of an element differed by 0.01 e in the median, and by about 0.3 e at most, in perchlorates, where our DFT code's match a calculation with all the electrons."}, "notes": ["A Bader charge is not an oxidation state: in a salt it's usually smaller, and in an alloy it also counts how the atoms share the space.", "Our own script averages the atoms' charges, and gives any maximum of the density on a bond between two like atoms of a non-metal or metalloid to those atoms.", "The values leave out spin–orbit coupling.", "The remaining notes are on the crystal's structure and ground state.", "The gap of a halide in r²SCAN+rVV10 is typically 25 to 35% too narrow, by our tests."], "structure": {"cell": {"a": 6.963, "b": 7.142, "c": 12.031, "beta": 124.7}, "sites": [["K", "4e", 0.2665, 0.055, 0.7512], ["Hf", "2a", 0, 0, 0], ["Cl", "4e", 0.1796, 0.0054, 0.2437], ["Cl", "4e", 0.2259, 0.7183, 0.0292], ["Cl", "4e", 0.3173, 0.1977, 0.0335]], "relaxed_in": "r²SCAN+rVV10", "starting_structure": "a calculated one from the Alexandria database"}, "values": {"mean_charges_e": {"K": 0.88, "Hf": 2.49, "Cl": -0.71}, "mean_basin_volumes_Å3": {"K": 21.2, "Hf": 11.3, "Cl": 32.0}}, "ground_state": {"method": "r²SCAN+rVV10", "program": "our DFT code", "energy_above_hull_meV_per_atom": 0, "magnetic_order": "none"}, "run_times": {"this_property": ["Our DFT code, r²SCAN+rVV10 single point with Bader charges (18 atoms, 90 k-points): 20 s on 16 vCPUs (Intel Xeon)."]}}